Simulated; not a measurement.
{"formula": "CsAgNpCl6", "space_group": "Imma", "property": "relaxed structure and formation energy", "method": {"name": "r²SCAN+U (U = 1 eV on Np)", "program": "dft", "known_error": "On 18 oxides and halides of Np and Pu in our tests, each left out of the fit of its elements' energies, it missed measured formation enthalpies by 0.04 eV per atom on average, but, partly against estimated enthalpies, it put some halides 0.05 to 0.27 too low."}, "notes": ["A learned potential took the relaxation's first steps, and DFT finished it. No distortion of lower symmetry was looked for, except any that an order of spins or orbitals brings, so the crystal may be unstable against one.", "The values with spin–orbit coupling rest on a further run, with no atom moved and the spins started along c. All the others leave it out.", "The hull is built from a list of measured and predicted phases of these elements, in the same method. Most of those were relaxed by a learned potential and then loosely by DFT, which in a few left the potential's cell as it was.", "The energies of the metals with a U, and of O₂, F₂ and Cl₂, each have a shift that is fitted to measured formation enthalpies.", "In our tests on halides, partly against estimated enthalpies, the method favoured trivalent Np too much, by up to 0.25 eV per atom, which bears on the energy above the hull.", "A label such as Cl1 counts that element's sites, in the structure's order.", "The formation energy is relative to bcc Cs, fcc Ag, Np's fitted energy and Cl₂'s fitted energy.", "Our list of phases has no other structure of this formula, so none was compared.", "The moments on neptunium are the spins alone, without the orbital moment, which opposes the spin and is usually as large or larger. The real moments on neptunium, and their order, may be quite different, or they may vanish.", "Neptunium has no stable isotope, so this crystal is radioactive.", "The formation energy isn't corrected for spin–orbit coupling.", "In our tests on NpO₂ and PuO₂, the gap in r²SCAN+U was 0.9 to 1.4 eV too narrow (against the measured gaps in McCleskey et al., J. Appl. Phys. 113, 013515, 2013).", "r²SCAN+U can choose the wrong magnetic order, or give one to a crystal that really has none."], "caution": "Some of these results are doubtful; see the notes after them.", "structure": {"cell": {"a": 8.611, "b": 10.529, "c": 14.266}, "sites": [["Cs", "4e", 0, 0.25, 0.5653], ["Ag", "4c", 0.25, 0.25, 0.25], ["Np", "4a", 0, 0, 0], ["Cl", "4e", 0, 0.25, 0.0487], ["Cl", "4e", 0, 0.25, 0.3258], ["Cl", "16j", 0.2118, 0.0316, 0.8753]], "relaxed_in": "r²SCAN+U (U = 1 eV on Np)", "before_relaxation": {"source": "a calculated one from the Alexandria database", "space_group": "Imma", "cell": {"a": 8.616, "b": 10.635, "c": 14.748}, "sites": [["Cs", "4e", 0, 0.25, 0.5607], ["Ag", "4c", 0.25, 0.25, 0.25], ["Np", "4a", 0, 0, 0], ["Cl", "4e", 0, 0.25, 0.0438], ["Cl", "4e", 0, 0.25, 0.3252], ["Cl", "16j", 0.2113, 0.0331, 0.8794]]}}, "values": {"formation_energy_eV_per_atom": -1.792, "energy_above_hull_meV_per_atom": 78, "band_gap_eV": 1.24, "gap_is_direct": true, "least_direct_gap_eV": 1.24, "density_g_per_cm3": 3.55, "volume_Å3_per_atom": 35.93, "magnetic_order": "ferromagnetic", "kind_of_order_is_decided_in_this_method": false, "net_moment_μB_per_formula_unit": 3.0, "band_gap_with_spin_orbit_eV": 1.21, "dimensions_of_bonding": 3, "is_polar": false, "nearest_neighbours_Å": {"Ag–Cl": 2.41, "Np–Cl": 2.57, "Cs–Cl": 3.42}, "neighbours": {"Cs": "5 Cl (1 at 3.42 and 4 at 3.49 Å) [CsCl₅ square pyramid]", "Ag": "2 Cl at 2.41 Å (180° apart) [4 more Cl at 3.48 Å]", "Np": "6 Cl (4 at 2.57 and 2 at 2.72 Å) [NpCl₆ octahedron]", "Cl1": "2 Np at 2.72 Å (150° apart)", "Cl2": "2 Ag at 2.41 Å (127° apart) and 1 Cs at 3.42 Å", "Cl3": "1 Np at 2.57 Å and 1 Cs at 3.49 Å"}, "lowest_mixture_of_other_formulas": [{"formula": "Ag2NpCl6", "space_group": "Pnnm", "share_of_atoms": 0.5, "formation_energy_eV_per_atom": -1.448, "structure_is_from": "OQMD"}, {"formula": "Cs2NpCl6", "space_group": "P-3m1", "share_of_atoms": 0.5, "formation_energy_eV_per_atom": -2.292, "structure_is_by_analogy": true}], "energy_above_that_mixture_meV_per_atom": 78}, "notes_on_the_results": {"notes": ["The lowest orders that were compared lie within 1 meV per magnetic atom of each other, so in this method the crystal would order only below about 10 K, if at all, unless other pairs of spins couple more strongly.", "Through its 6 Cl, Np shares corners with 2 Np (Np–Cl–Np 150°). That count leaves out Cs and Ag.", "The magnetic order is undecided, since the lowest states are too close to rank with confidence.", "Occupations of the f shells' natural orbitals, out of 1 for each spin, with U = 1 eV on Np: Np, majority 1.00 × 3, 0.18 × 2, 0.10, 0.00 and minority 0.12, 0.11, 0.07, 0.04, 0.02 × 2, 0.00. These 5f orbitals are found without spin–orbit coupling, which would mix them, so the real states are combinations of them.", "The electrons with a U may settle in several states, and this is the lowest that a search found in this cell.", "The band gap is direct, at the zone-boundary point k = (0, 0, 1). Both edges of the gap belong to the majority spin. Here k is in the reciprocal axes of the conventional cell."]}, "run_times": {"relaxation_and_ground_state": ["The learned potential PET-OMat, first guess at the structure, which DFT may not use (18 atoms): 14 s on 4 vCPUs (AMD EPYC).", "r²SCAN+U single point, 8 runs (18 atoms): from 53 s (16 k-points, spin-polarised, light settings) to 2.5 min (16 k-points, spin-polarised) on 4 vCPUs (Intel Xeon), summing to 13 min.", "r²SCAN+U single point, 5 runs (36 atoms, spin-polarised, light settings): from 45 s (16 k-points) to 72 s (8 k-points) on 16 vCPUs, summing to 4.7 min.", "r²SCAN+U search for the lowest filling of the orbitals, 2 runs (18 atoms, 9 k-points, spin-polarised, light settings): 54 to 59 s each on 4 vCPUs (Intel Xeon).", "r²SCAN+U relaxation, 3 runs (spin-polarised): from 1.8 min (18 atoms, 72 k-points, 2 steps) to 7.3 min (18 atoms, 16 k-points, 18 steps) on 16 vCPUs (Intel Xeon), summing to 12 min.", "r²SCAN+U single point with band energies, 3 runs (18 atoms, spin-polarised): from 34 s (16 k-points, bands at 11 k-points) to 84 s (72 k-points, bands at 46 k-points) on 16 vCPUs (Intel Xeon), summing to 3.2 min.", "r²SCAN+U+SOC single point with band energies (18 atoms, 16 k-points, bands at 11 k-points): 6.6 min on 16 vCPUs (Intel Xeon).", "Together these used 8.1 vCPU-hours."]}}